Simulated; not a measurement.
{"material": "amorphous SiO₂/largely crystalline HfO₂ with an oxide layer of 50% V and 50% W", "family": "dipole layers between amorphous silica and largely crystalline hafnia", "design": {"dopant": "V", "codopant": "W", "share": 50}, "added_cations_1e14_per_cm2": {"V": 3.63, "W": 3.63}, "method": "Learned potentials made this structure. NEP89 quenched the two films, and PET-MAD relaxed them, and then, with every mass set to 25 u, melted the middle of the stack at 5000 K, held it at 3200 K for 4.5 ps, cooled it to 1400 K in 9 ps and then to 100 K, and relaxed it. r²SCAN at 500 eV (PAW, Γ point, dipole correction) then relaxed it for up to 12 steps, towards 0.12 eV/Å. Atoms tagged 0 stayed where the potentials put them, and those tagged 2 moved as one body. The undoped stacks' and crystalline oxides' values were calculated beforehand in the DFT code, with the same PAW files. A threshold shift is the vacuum step of a blank, which is the same stack with a layer of HfO₂, less this stack's. Each film's order is measured by the strongest Bragg peak of its outermost 12 cations, which is 1 in a perfect crystal. With only that many atoms, even a glass has a sizeable peak by chance. They are mostly atoms that are held during the melt, so either film can be less ordered nearer the layer. A cell counts only if a chain of bonds to oxygen joins the silica to the hafnia. By our own rule, a bond is within 1.25 times the sum of two covalent radii, or 3.1 Å for Ag, Cd, Hg, Tl, Pb, Bi and Po. This test wasn't applied to the blank's cells, or to those of the check against measurements.", "check_against_measurements": "This method missed its check: for six elements, differences between mean shifts were 0.32 V off, where 0.25 was allowed and predicting no change gives 0.44. That supports a large change's direction, and not its size. The other quantities are unchecked. No measured shift was compared for V. No measured shift was compared for W.", "limits": "There is no silicon channel, gate metal or fixed charge, and the layer was put at the interface by hand. The potentials have no explicit long-range electrostatics. PET-MAD's energies favour large dipoles more than r²SCAN's do, so it probably exaggerates differences between layers. The slab's free faces can set its gap. The melt's height is fixed by an assumed volume for each oxide, which the added thickness mostly repeats.", "zero_of_the_shifts": "The blank only adds HfO₂ to HfO₂, which should shift nothing, yet its vacuum step lies 0.26 ± 0.05 V from that of the stack with no layer, for an unknown cause. So the zero of these shifts is unsure by about that much, and those from the blank were mostly more negative than the measured ones. This layer's mean shift is negative from the blank and positive from the stack with no layer, so the calculation doesn't show which way it moves a threshold.", "threshold_shift_of_all_cells_V": {"mean": -0.227, "standard_error": 0.069, "cells": 107, "mean_from_the_stack_with_no_layer": 0.031}, "r2SCAN": {"vacuum_step_hafnia_less_silica_eV": -1.712, "slab_gap_eV": 2.333, "highest_filled_state_shares": {"Si": 0.0, "O": 0.94, "Hf": 0.05, "V": 0.01, "W": 0.0}, "lowest_empty_state_shares": {"Si": 0.0, "O": 0.28, "Hf": 0.02, "V": 0.68, "W": 0.02}, "threshold_shift_V": -0.22, "largest_force_left_eV_per_angstrom": 0.245, "dopants": {"V": {"effective_coordination_number": 3.83, "oxygen_bond_angstrom": 1.737, "share_of_its_oxygens_on_Si": 0.18, "share_of_its_oxygens_on_Hf": 0.41}, "W": {"effective_coordination_number": 4.11, "oxygen_bond_angstrom": 1.803, "share_of_its_oxygens_on_Si": 0.22, "share_of_its_oxygens_on_Hf": 0.33}}, "strongest_Bragg_peak_of_the_outermost": {"Hf": 1.0, "Si": 0.67}, "fewest_bonds_to_cut_to_part_the_films": 4, "Si_O_Si_bridges": 44, "oxygens_on_one_Si": 8, "O_O_bonds": 0}, "structure_from_the_learned_potentials": {"cell_angstrom": [10.5, 10.5, 30.0], "elements": "Si O O O O Si Si O O O Si O Si O O Si Si O Si Si O O O O O O O Si O O Si O O O O O O O Si O Si Si O O Si O Si O O O O Si O O O O Si O O O Si O O Si O O Si O O Si Si Si O Hf Hf O O O O O O O O Hf O Hf O O O O O Hf O Hf O Hf O O O O O Hf Hf O O Hf Hf O O O O O Hf Hf O O O O Hf Hf O O O O Hf Hf O O O O Hf Hf O O Hf Hf O Hf Hf O O O Hf O O V O O O O O O V O O O V O O V O O W O O W O O W O W O O O", "tags": "000001011011011100101010101100101100001101100101011011011110000110100100221222121111112221212121122121112212111222111122122112111222222112212211111111111111111111111111111111", "positions_angstrom": [[2.89, 8.423, 5.596], [7.888, 6.806, 5.944], [8.286, 2.009, 6.922], [9.665, 8.575, 5.448], [4.387, 8.602, 5.02], [8.294, 3.095, 11.329], [6.776, 9.222, 8.477], [4.248, 4.004, 9.062], [0.765, 5.165, 12.778], [8.072, 8.752, 7.613], [9.795, 8.235, 14.117], [10.491, 5.671, 10.328], [1.938, 3.24, 6.662], [7.554, 0.15, 9.011], [9.353, 9.696, 10.499], [8.982, 5.674, 9.753], [1.843, 8.073, 8.137], [3.144, 2.26, 6.183], [8.688, 8.36, 11.262], [1.388, 6.0, 6.137], [5.544, 2.207, 10.292], [4.971, 0.527, 5.43], [2.114, 9.706, 11.905], [1.742, 9.541, 5.238], [8.123, 4.403, 10.334], [8.966, 5.626, 8.132], [8.485, 7.156, 10.194], [10.476, 3.859, 13.297], [0.643, 9.047, 7.595], [0.4, 2.81, 6.358], [9.067, 0.57, 9.554], [2.182, 4.626, 5.9], [4.32, 8.281, 11.494], [0.853, 2.594, 12.771], [7.006, 9.18, 5.185], [5.868, 2.868, 5.875], [1.496, 6.551, 7.669], [10.315, 5.756, 5.84], [2.719, 8.367, 11.202], [6.051, 8.503, 9.682], [8.16, 8.385, 6.019], [5.778, 1.574, 11.722], [7.098, 2.37, 12.169], [10.125, 0.452, 5.968], [8.85, 5.644, 6.508], [2.605, 8.915, 14.501], [0.329, 9.528, 6.058], [2.285, 8.348, 9.64], [4.987, 1.571, 7.934], [8.976, 1.876, 10.505], [1.881, 7.162, 11.841], [9.874, 1.693, 6.939], [2.697, 2.588, 10.767], [5.778, 10.49, 11.531], [2.157, 7.042, 5.16], [7.199, 8.496, 11.938], [5.793, 8.921, 11.24], [2.393, 5.079, 10.497], [8.496, 2.477, 17.439], [5.635, 9.435, 7.35], [4.702, 1.822, 6.341], [6.578, 3.609, 8.236], [3.113, 8.473, 7.212], [1.219, 5.774, 11.371], [0.028, 9.707, 14.073], [1.97, 3.516, 8.247], [2.76, 3.788, 9.631], [10.328, 1.296, 8.424], [8.047, 4.34, 6.044], [5.34, 2.843, 8.885], [7.188, 3.207, 6.766], [5.518, 9.542, 5.737], [3.487, 2.156, 23.152], [10.486, 0.686, 24.545], [9.816, 3.918, 16.767], [6.983, 2.156, 23.157], [5.232, 4.643, 24.922], [5.238, 7.084, 24.973], [1.129, 5.976, 20.537], [5.239, 9.893, 24.918], [5.206, 6.158, 21.498], [5.269, 9.218, 21.286], [6.762, 3.161, 15.28], [3.427, 2.761, 20.574], [9.486, 7.858, 18.773], [8.436, 6.083, 18.595], [10.484, 4.684, 22.965], [10.481, 7.407, 23.16], [10.492, 9.935, 22.961], [6.986, 3.725, 19.199], [1.739, 9.89, 24.916], [3.429, 9.514, 20.567], [3.484, 4.684, 22.966], [3.298, 6.283, 21.013], [10.485, 2.158, 23.159], [4.516, 6.178, 18.088], [6.255, 10.006, 16.438], [3.485, 7.405, 23.162], [8.733, 4.643, 24.921], [8.799, 8.687, 21.348], [6.989, 7.403, 23.154], [10.412, 4.334, 20.739], [10.451, 7.641, 20.624], [5.234, 4.527, 17.161], [1.739, 1.832, 24.969], [3.488, 0.686, 24.543], [6.584, 4.883, 20.861], [8.731, 7.088, 24.98], [10.455, 2.283, 20.042], [8.533, 3.559, 21.301], [9.638, 4.354, 18.871], [3.491, 9.93, 22.962], [6.985, 5.937, 24.549], [8.733, 3.273, 23.447], [5.231, 3.317, 21.322], [9.192, 0.191, 19.129], [8.949, 6.033, 20.61], [3.073, 3.924, 13.449], [6.984, 0.688, 24.548], [8.734, 8.523, 23.445], [6.59, 1.032, 19.713], [1.732, 4.64, 24.921], [8.739, 9.896, 24.913], [4.281, 10.278, 18.745], [8.347, 2.275, 19.573], [1.734, 8.521, 23.445], [0.676, 9.435, 19.945], [2.613, 0.856, 20.778], [2.416, 1.022, 13.857], [5.233, 1.836, 24.975], [5.234, 3.276, 23.447], [5.238, 8.521, 23.446], [1.729, 7.082, 24.975], [6.986, 9.933, 22.964], [10.48, 5.936, 24.55], [7.207, 9.904, 20.825], [1.787, 3.522, 21.355], [1.736, 3.274, 23.445], [3.482, 5.935, 24.552], [1.032, 8.348, 17.314], [8.733, 1.836, 24.974], [6.986, 4.681, 22.966], [10.471, 0.516, 20.935], [3.277, 2.402, 18.655], [9.597, 7.887, 12.529], [1.217, 6.964, 16.455], [9.184, 9.66, 16.77], [2.846, 6.428, 16.847], [6.51, 6.224, 19.138], [1.171, 3.034, 16.897], [5.521, 8.556, 14.203], [6.727, 9.256, 18.88], [10.076, 9.576, 18.065], [9.097, 3.751, 12.527], [3.714, 4.918, 19.58], [8.287, 8.172, 14.835], [1.76, 9.931, 13.638], [1.001, 0.335, 17.759], [2.034, 8.169, 21.416], [5.863, 0.103, 18.239], [5.88, 1.782, 17.47], [0.077, 5.881, 17.136], [2.748, 2.463, 12.67], [5.856, 7.25, 16.646], [3.723, 7.579, 19.516], [2.181, 1.654, 17.416], [0.346, 7.252, 14.878], [8.561, 0.906, 21.344], [6.656, 3.392, 16.959], [7.989, 4.977, 16.911], [6.552, 8.476, 15.546], [10.159, 3.932, 14.852], [4.544, 1.884, 12.684], [3.239, 1.174, 16.183]]}, "structure_after_r2SCAN": {"cell_angstrom": [10.5, 10.5, 30.0], "elements": "Si O O O O Si Si O O O Si O Si O O Si Si O Si Si O O O O O O O Si O O Si O O O O O O O Si O Si Si O O Si O Si O O O O Si O O O O Si O O O Si O O Si O O Si O O Si Si Si O Hf Hf O O O O O O O O Hf O Hf O O O O O Hf O Hf O Hf O O O O O Hf Hf O O Hf Hf O O O O O Hf Hf O O O O Hf Hf O O O O Hf Hf O O O O Hf Hf O O Hf Hf O Hf Hf O O O Hf O O V O O O O O O V O O O V O O V O O W O O W O O W O W O O O", "tags": "000001011011011100101010101100101100001101100101011011011110000110100100221222121111112221212121122121112212111222111122122112111222222112212211111111111111111111111111111111", "positions_angstrom": [[2.89, 8.423, 5.596], [7.888, 6.806, 5.944], [8.286, 2.009, 6.922], [9.665, 8.575, 5.448], [4.387, 8.602, 5.02], [8.348, 3.097, 11.36], [6.776, 9.222, 8.477], [4.257, 4.003, 9.041], [0.841, 5.112, 12.639], [8.072, 8.752, 7.613], [9.991, 8.53, 14.068], [10.548, 5.737, 10.253], [1.938, 3.24, 6.662], [7.549, 0.156, 9.011], [9.384, 9.747, 10.482], [9.014, 5.714, 9.754], [1.843, 8.073, 8.137], [3.144, 2.26, 6.183], [8.733, 8.426, 11.267], [1.388, 6.0, 6.137], [5.566, 2.258, 10.302], [4.971, 0.527, 5.43], [2.375, 9.756, 11.937], [1.742, 9.541, 5.238], [8.196, 4.453, 10.423], [8.966, 5.626, 8.132], [8.534, 7.192, 10.228], [10.578, 3.881, 13.335], [0.643, 9.047, 7.595], [0.4, 2.81, 6.358], [9.071, 0.595, 9.529], [2.182, 4.626, 5.9], [4.396, 8.2, 11.494], [0.989, 2.558, 13.019], [7.006, 9.18, 5.185], [5.868, 2.868, 5.875], [1.496, 6.551, 7.669], [10.315, 5.756, 5.84], [2.802, 8.369, 11.189], [6.089, 8.462, 9.672], [8.16, 8.385, 6.019], [5.822, 1.562, 11.693], [7.145, 2.336, 12.168], [10.125, 0.452, 5.968], [8.85, 5.644, 6.508], [2.685, 8.878, 14.664], [0.329, 9.528, 6.058], [2.313, 8.371, 9.639], [4.987, 1.571, 7.934], [8.983, 1.914, 10.458], [1.901, 7.213, 11.839], [9.874, 1.693, 6.939], [2.684, 2.696, 10.824], [5.751, 10.491, 11.418], [2.157, 7.042, 5.16], [7.241, 8.551, 11.939], [5.835, 8.91, 11.219], [2.458, 5.192, 10.397], [9.066, 3.399, 17.413], [5.635, 9.435, 7.35], [4.702, 1.822, 6.341], [6.578, 3.609, 8.236], [3.113, 8.473, 7.212], [1.274, 5.83, 11.292], [0.309, 9.957, 13.902], [1.97, 3.516, 8.247], [2.772, 3.837, 9.613], [10.328, 1.296, 8.424], [8.047, 4.34, 6.044], [5.345, 2.843, 8.879], [7.188, 3.207, 6.766], [5.518, 9.542, 5.737], [4.145, 3.148, 23.112], [11.144, 1.678, 24.505], [10.363, 4.813, 16.716], [7.64, 3.147, 23.116], [5.89, 5.635, 24.882], [5.896, 8.076, 24.933], [1.78, 6.944, 20.479], [5.896, 10.884, 24.878], [5.844, 7.089, 21.44], [5.894, 10.176, 21.247], [7.261, 4.132, 15.273], [4.066, 3.75, 20.504], [10.148, 8.841, 18.688], [9.113, 7.039, 18.532], [11.142, 5.675, 22.925], [11.139, 8.399, 23.12], [11.15, 10.926, 22.921], [7.572, 4.596, 19.187], [2.397, 10.882, 24.876], [4.042, 10.479, 20.524], [4.142, 5.676, 22.926], [3.925, 7.226, 21.034], [11.142, 3.15, 23.119], [4.999, 7.06, 18.068], [6.823, 10.846, 16.429], [4.143, 8.396, 23.122], [9.39, 5.635, 24.88], [9.47, 9.643, 21.295], [7.647, 8.395, 23.113], [11.072, 5.296, 20.685], [11.111, 8.613, 20.534], [5.794, 5.395, 17.235], [2.397, 2.823, 24.928], [4.145, 1.677, 24.503], [7.24, 5.834, 20.796], [9.389, 8.079, 24.94], [11.155, 3.264, 19.997], [9.198, 4.532, 21.271], [10.2, 5.229, 18.846], [4.149, 10.921, 22.921], [7.643, 6.929, 24.509], [9.391, 4.265, 23.407], [5.858, 4.272, 21.29], [9.972, 1.205, 18.997], [9.651, 7.005, 20.53], [3.221, 4.034, 13.365], [7.642, 1.68, 24.507], [9.392, 9.515, 23.404], [7.25, 1.958, 19.688], [2.39, 5.631, 24.881], [9.397, 10.888, 24.872], [4.938, 11.199, 18.731], [9.025, 3.23, 19.542], [2.392, 9.512, 23.404], [1.405, 10.372, 19.81], [3.148, 1.794, 20.75], [2.655, 1.044, 14.004], [5.89, 2.828, 24.935], [5.892, 4.267, 23.407], [5.896, 9.513, 23.406], [2.386, 8.074, 24.934], [7.643, 10.925, 22.924], [11.138, 6.927, 24.51], [7.861, 10.85, 20.796], [2.452, 4.506, 21.326], [2.394, 4.265, 23.405], [4.14, 6.927, 24.512], [1.589, 9.194, 17.095], [9.391, 2.828, 24.934], [7.644, 5.673, 22.925], [11.226, 1.473, 20.822], [3.884, 3.269, 18.595], [9.663, 8.053, 12.544], [1.775, 7.78, 16.313], [9.868, 10.626, 16.643], [3.357, 7.21, 16.847], [7.209, 7.137, 19.111], [1.768, 4.059, 16.874], [5.777, 9.498, 14.228], [7.43, 10.194, 18.861], [10.764, 10.54, 17.935], [9.207, 3.61, 12.591], [4.271, 5.796, 19.609], [8.547, 8.822, 14.843], [2.039, 9.994, 13.668], [1.752, 1.247, 17.536], [2.676, 9.13, 21.39], [6.518, 1.03, 18.233], [6.506, 2.657, 17.43], [0.674, 6.748, 17.183], [2.852, 2.529, 12.709], [6.187, 8.115, 16.644], [4.335, 8.475, 19.49], [2.828, 2.668, 17.249], [0.452, 7.553, 14.878], [9.277, 1.834, 21.237], [7.238, 4.317, 16.961], [8.564, 5.892, 16.878], [6.872, 9.314, 15.519], [10.37, 4.21, 14.87], [4.6, 1.872, 12.675], [3.864, 2.394, 15.925]]}, "notes_on_the_results": {"note": "This is one small cell. Its step scatters from cell to cell by 0.6 to 1.2 V, depending on the layer, so only the mean of many is a prediction. A state's shares are as the DFT code divides it among the atoms, and another division would give other shares. In 26 of the 107 cells in the mean, cutting 3 bonds or fewer would part the two films. The other 81 have a mean shift of −0.27 ± 0.08 V."}, "run_times": ["melt and quench of 2 cells with the learned potential PET-MAD, 64 runs (174 atoms): 2,150 to 5,982 s each on 4 vCPUs (AMD EPYC, Intel Xeon).", "r²SCAN relaxation, 128 runs (174 atoms): 134 to 1,128 s each on 16 vCPUs (AMD EPYC, Intel Xeon).", "HSE06 single point (174 atoms): 727 s on 16 vCPUs (AMD EPYC)."]}